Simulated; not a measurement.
{"property": "energy of a planar fault", "host": "InAs", "host_structure": "zinc-blende", "fault": "extrinsic stacking fault on (1 1 1)", "series": ["The extrinsic stacking fault on (1 1 1) in zinc-blende crystals", "Planar faults in zinc-blende InAs"], "definition": "The energy is the excess over the perfect crystal, for each unit of the fault's area.", "method": "r²SCAN, with plane waves and PAW, in a periodic cell of 32 atoms with no vacuum, and one fault in its 56 Å. The stacking defines the structure, so none was searched for. The atoms and the cell relaxed along the normal, keeping the threefold symmetry. The plane waves faded out smoothly about a cutoff of 390 eV, with Gaussian smearing of 0.01 eV, and energies are taken to zero width. It was relaxed on 6×6×1 k-points, and its energy is on 11×11×1. The DFT code's search for lower electronic states ran on each final structure, and included magnetic ones. HSE06, PBEsol and LDA repeated it as single points on r²SCAN's structures, at 300, 300 and 300 eV. The structures were scaled by 0.996 for PBEsol and 0.986 for LDA, which brings the pure host to that functional's own volume. HSE06 took the coarser mesh, and its energies add r²SCAN's change from that to the finer one. TASK gave band edges alone. There is no spin–orbit coupling, and no vibration or temperature. Neighbours are listed out to 3.23 Å, or to 1.22 times the nearest one's distance if that is more.", "known_errors": "Against measured intrinsic, I2 and single Shockley faults in 20 semiconductors, the median error was 10% (6 mJ/m²) in r²SCAN, 11% in HSE06, 18% in PBEsol and 29% in LDA. r²SCAN missed by a factor of 1.7 to 4.6 in ZnO, where it was low, and in GaN, InN, BeO, ZnS and ZnSe, where it was high. Other stackings' energies weren't checked. Cells half as long again moved 14 faults' energies by 1.2 mJ/m² (0.5%) on average, and at most by 9 (2.5%).", "doubts": ["Some of these results are doubtful; see the notes after them."], "fault_energy_mJ_per_m2": {"r2SCAN": 29.2, "HSE06": 26.1, "PBEsol": 31.2, "LDA": 34.3}, "agreement": "The methods agree on the sign. They span 8.2, or 27% of their mean size.", "band_edges": {"about": "These are one-electron levels of the repeated cell, with no exciton. Each shift is from the perfect crystal's edge, aligned by the atoms' potentials midway between faults, and a narrowing over the gap means that the bands overlap. r²SCAN looked for the edges at the crystal's valleys and along lines of the plane's zone, and the other functionals took its best k-points, which are in the cell's first two reciprocal vectors. A share is a level's within 6 Å of a fault's middle, where 25% of the atoms lie. A level that the fault binds weakly or repels depends on the faults' spacing, and on the field that their steps of potential leave between them. A shift away from the gap comes from the repetition, and a lone fault has none. Against 12 measured falls of an exciton's energy at stacking faults, HSE06's narrowing had a median error of 23% (0.03 eV). It was within 15% for six of seven faults in 4H-SiC and 78% too large for the (4,1) fault, and 31 to 52% too small in GaN, ZnO and GaAs. Other boundaries' levels weren't checked. Cells half as long again moved five narrowings by 0.02 eV (14%) on average, and more than doubled 3C-SiC's, which is polar.", "HSE06": {"perfect_gap_eV": 0.345, "narrowing_eV": -0.011, "last_filled_level": {"shift_eV": -0.001, "share_near_a_fault": 0.4, "k_in_the_plane": [0.0, 0.0]}, "first_empty_level": {"shift_eV": 0.01, "share_near_a_fault": 0.23, "k_in_the_plane": [0.0, 0.0]}}, "r2SCAN": {"perfect_gap_eV": 0.087, "narrowing_eV": -0.003, "last_filled_level": {"shift_eV": 0.008, "share_near_a_fault": 0.4, "k_in_the_plane": [0.0, 0.0]}, "first_empty_level": {"shift_eV": 0.011, "share_near_a_fault": 0.23, "k_in_the_plane": [0.0, 0.0]}}, "TASK": {"perfect_gap_eV": 0.678, "narrowing_eV": -0.005, "last_filled_level": {"shift_eV": 0.007, "share_near_a_fault": 0.37, "k_in_the_plane": [0.0, 0.0]}, "first_empty_level": {"shift_eV": 0.012, "share_near_a_fault": 0.23, "k_in_the_plane": [0.0, 0.0]}}, "agreement_on_the_narrowing": "A method is within 0.01 of zero, so the sign is unsure. They span 0.008, or 126% of their mean size."}, "rise_in_an_electron's_potential_energy_across_the_fault_towards_the_cation_face_eV": {"r2SCAN": 0.024, "HSE06": 0.027, "PBEsol": 0.018, "LDA": 0.015}, "at_the_fault_r2SCAN": {"energy_for_each_cell_of_the_plane_meV": 29.4, "area_of_that_cell_ang2": 16.16, "on_the_coarser_mesh_mJ_per_m2": 28.2, "expansion_along_the_normal_ang": 0.013, "before_relaxing_mJ_per_m2": 29.8, "layers_by_cubic_or_hexagonal_stacking": "ccccccchchcccccc", "nearest_inequivalent_atoms": [{"element": "In", "height_ang": -4.86, "stacking": "hexagonal", "neighbours_ang": "3 As at 2.647, 1 As at 2.654", "bader_charge_e": 0.85}, {"element": "As", "height_ang": -2.2, "stacking": "hexagonal", "neighbours_ang": "3 In at 2.645, 1 In at 2.654", "bader_charge_e": -0.85}, {"element": "In", "height_ang": -1.32, "stacking": "cubic", "neighbours_ang": "4 As at 2.645", "bader_charge_e": 0.85}, {"element": "As", "height_ang": 1.32, "stacking": "cubic", "neighbours_ang": "4 In at 2.646", "bader_charge_e": -0.85}, {"element": "In", "height_ang": 2.21, "stacking": "hexagonal", "neighbours_ang": "3 As at 2.647, 1 As at 2.654", "bader_charge_e": 0.85}, {"element": "As", "height_ang": 4.86, "stacking": "hexagonal", "neighbours_ang": "3 In at 2.645, 1 In at 2.654", "bader_charge_e": -0.85}]}, "perfect_crystal_r2SCAN": {"space_group": "F-43m (216)", "unstrained_cell_to_which_the_indices_refer": {"a_ang": 6.109, "b_ang": 6.109, "c_ang": 6.109, "alpha": 90.0, "beta": 90.0, "gamma": 90.0}, "bulk_modulus_at_fixed_shape_and_sites_GPa": 57, "unstrained_gap_eV": 0.09, "atoms": [{"element": "As", "neighbours_ang": "4 In at 2.645", "bader_charge_e": -0.84}, {"element": "In", "neighbours_ang": "4 As at 2.645", "bader_charge_e": 0.84}]}, "structure_r2SCAN": {"space_group": "P3m1 (156)", "cell_ang": [[4.32, 0.0, 0.0], [2.16, 3.741, 0.0], [0.0, 0.0, 56.446]], "atoms_ang": ["In 0.000 0.000 -0.007", "As 0.000 0.000 2.639", "In 4.320 2.494 3.520", "As 4.320 2.494 6.166", "In 2.160 1.247 7.046", "As 2.160 1.247 9.692", "In 0.000 0.000 10.573", "As 0.000 0.000 13.219", "In 4.320 2.494 14.099", "As 4.320 2.494 16.745", "In 2.160 1.247 17.626", "As 2.160 1.247 20.272", "In 0.000 0.000 21.152", "As 0.000 0.000 23.797", "In 4.320 2.494 24.683", "As 4.320 2.494 27.337", "In 0.000 0.000 28.218", "As 0.000 0.000 30.862", "In 2.160 1.247 31.747", "As 2.160 1.247 34.401", "In 0.000 0.000 35.282", "As 0.000 0.000 37.927", "In 4.320 2.494 38.807", "As 4.320 2.494 41.453", "In 2.160 1.247 42.334", "As 2.160 1.247 44.980", "In 0.000 0.000 45.860", "As 0.000 0.000 48.506", "In 4.320 2.494 49.387", "As 4.320 2.494 52.033", "In 2.160 1.247 52.913", "As 2.160 1.247 55.559"]}, "notes_on_the_results": {"doubts": ["In HSE06 the DFT code warned of gap_may_close. That is a numerical caution on a cell with little or no gap, and not a finding."]}, "run_times": ["r²SCAN relaxation of the perfect crystal, in the DFT code (2 atoms): 10 s on 8 vCPUs (AMD EPYC).", "r²SCAN relaxation of a fault, with single points of it and of the perfect crystal, in the DFT code (32 atoms): 250 s on 16 vCPUs (AMD EPYC).", "HSE06 single points on r²SCAN's structures, in the DFT code (32 atoms): 574 s on 16 vCPUs (AMD EPYC).", "PBEsol search for the perfect crystal's volume, in the DFT code (2 atoms): 4 s on 8 vCPUs (AMD EPYC).", "PBEsol single points on r²SCAN's structures, in the DFT code (32 atoms): 274 s on 16 vCPUs (Intel Xeon Platinum 8488C).", "LDA search for the perfect crystal's volume, in the DFT code (2 atoms): 4 s on 8 vCPUs (AMD EPYC).", "LDA single points on r²SCAN's structures, in the DFT code (32 atoms): 637 s on 16 vCPUs (Intel Xeon).", "TASK single points on r²SCAN's structures, in the DFT code (32 atoms): 1,587 s on 16 vCPUs (Intel Xeon)."]}